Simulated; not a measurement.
{"formula": "RbBaFe2Br8", "space_group": "P-1", "property": "band gap", "method": {"name": "HSE06, without phonons or spin–orbit coupling", "program": "The DFT code, with its own PAW data", "known_error": "In our tests on 44 magnetic insulators of 3d metals, HSE06 missed the measured gap, mostly an edge of absorption, by 0.7 eV on average, and was usually too wide."}, "notes": ["HSE06 can hold up moments and open a false gap in a compound that is really a metal, as many with one d electron or a mixed valence are.", "The remaining notes are on the crystal's structure and ground state.", "r²SCAN+U+rVV10 can choose the wrong magnetic order, or give one to a crystal that really has none.", "With a U, an order of the d orbitals can distort a crystal far more than it really does."], "caution": "The crystal's structure or ground state is in some doubt; see the notes after the results.", "values": {"band_gap_eV": 0.54, "gap_type": null, "least_direct_gap_eV": null, "sizes_of_the_largest_moments_within_atomic_spheres_μB": {"Fe": 4.02, "Br": 0.18}}, "structure": {"cell": {"a": 5.717, "b": 6.634, "c": 11.549, "alpha": 86.06, "beta": 83.07, "gamma": 65.73}, "sites": [["Rb", "1a", 0, 0, 0], ["Ba", "1f", 0.5, 0, 0.5], ["Fe", "2i", 0.0586, 0.4404, 0.2594], ["Br", "2i", 0.0078, 0.8873, 0.6671], ["Br", "2i", 0.2785, 0.5114, 0.405], ["Br", "2i", 0.3145, 0.3424, 0.0776], ["Br", "2i", 0.3231, 0.2311, 0.763]], "relaxed_in": "r²SCAN+U+rVV10 (U = 2.5 eV on Fe)", "starting_structure": "a calculated one from the Alexandria database"}, "ground_state": {"method": "r²SCAN+U+rVV10", "program": "dft", "energy_above_hull_meV_per_atom": 84, "band_gap_eV": 0.0, "magnetic_order": "antiferromagnetic", "kind_of_order_is_decided_in_this_method": false}, "notes_on_the_results": {"notes": ["The band edges were sought over the whole zone, but the least direct gap wasn't.", "HSE06's state is the lowest that the DFT code found in a search among other orbitals, spin states and valences, in the ground state's cell and magnetic order.", "It lies 6.0 meV per atom below the state that HSE06 reaches without a search, which has no gap.", "Atoms of Fe whose moments are alike in size in r²SCAN+U+rVV10, at about 3.72 μB, have from 3.57 to 4.02 μB in it.", "Its electrons have less symmetry than the structure, which wasn't relaxed in that state.", "A distortion would probably widen the gap.", "The search can miss a lower state, and doesn't try orders of the charges or orbitals that need a larger cell.", "The gap is from a k-mesh of 12 points, and changes by under 1% on one of 48.", "The structure was relaxed as a metal's, since r²SCAN+U+rVV10 leaves it no gap.", "The remaining notes are on the crystal's structure and ground state.", "The crystal's relaxation began in space group P-3 with 12 atoms in the primitive cell, and didn't keep that symmetry.", "The magnetic order is undecided, since the lowest states are too close to rank with confidence.", "The ground state's Fermi level lies about 0.2 eV above a gap of about 0.8 eV, with 2 electrons between them for every 24 atoms, and about 0.1 eV below a gap of about 1.6 eV, with 2 holes between them for every 24 atoms.", "The crystal comes out as a metal with its U, which suits insulators: a U favours moments, and an order of charges or orbitals that would open a gap can be missed."]}, "run_times": {"this_property": ["HSE06 single point (24 atoms, 12 k-points, spin-polarised): 82 s on 16 vCPUs (Intel Xeon).", "HSE06 search for a lower state of the electrons (24 atoms, 12 k-points, spin-polarised): 24 min on 16 vCPUs (Intel Xeon).", "HSE06 single point with a search for the band edges (24 atoms, 12 k-points, spin-polarised): 76 s on 16 vCPUs (Intel Xeon).", "HSE06 single point with a search for the band edges, on a denser k-mesh (24 atoms, 48 k-points, spin-polarised): 3.6 min on 16 vCPUs (Intel Xeon).", "Together these used 8.0 vCPU-hours."]}}